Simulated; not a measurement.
{"formula": "Hf4CuAg", "space_group": "P4/mmm", "property": "orbital make-up of the electronic states", "method": {"name": "r²SCAN, with Löwdin's projections of the states", "program": "our DFT code", "known_error": "In our tests on 61 crystals, our DFT code and VASP agreed within 0.05 eV on a centre and 1 point on a share nine times in ten, but another choice of orbitals often changes a share by 10 to 60% of itself, and typically moves a centre by 0.1 eV, or by 0.3 for an early metal's d and 0.7 for a metal's p."}, "notes": ["Our DFT code projects the states on free atoms' orbitals, made orthogonal by Löwdin's method, and our own script averages over energy, so counts and shares are approximate.", "A shell's centre is the mean energy of the middle 80% of its filled states, over all its element's atoms, and its marks are the means around their 10% and 90% points. Its count includes its share of the bonds, so a formally empty shell has one too.", "Energies are from the Fermi level, and states are counted down to −12 eV, or −17 for Hf 5d. A shell may have gaps between its marks, so its centre is a mean and needn't be a level. Weight in a distant band can pull a mark far out, and the centre too.", "Densities of states are of both spins, and are converged to about 5%, except beside narrow peaks and in dips. Those at the Fermi level are averaged over about 0.1 eV, so beside a steep edge they take in its tail.", "These states are calculated without spin–orbit coupling, which would split Hf 5d."], "caution": "Some of these results are doubtful; see the notes after them.", "values": {"filled_shells": {"Hf 5d": {"electrons_per_atom": 3.1, "centre_eV": -1.8, "lower_mark_eV": -4.5, "upper_mark_eV": -0.6}, "Cu 3d": {"electrons_per_atom": 9.6, "centre_eV": -3.51, "lower_mark_eV": -4.1, "upper_mark_eV": -2.5}, "Ag 4d": {"electrons_per_atom": 9.7, "centre_eV": -5.49, "lower_mark_eV": -6.0, "upper_mark_eV": -4.4}}, "states_at_the_fermi_level_per_eV_per_atom": 0.5, "mean_states_per_eV_per_atom_in_ranges_from_the_fermi_level": {"−1.5 to 0 eV": 0.87, "−0.3 to 0 eV": 0.42, "0 to 0.3 eV": 0.43, "0 to 1.5 eV": 0.69}, "shares_at_the_fermi_level_percent": {"Hf 5d": 56, "Cu 3d": 2, "Ag 4d": 1, "the rest": 41}, "states_at_the_fermi_level_per_eV_per_atom_of_its_element": {"Hf 5d": 0.42, "Cu 3d": 0.062, "Ag 4d": 0.033}}, "structure": {"cell": {"a": 3.182, "c": 11.548}, "sites": [["Hf", "2g", 0, 0, 0.3283], ["Hf", "2h", 0.5, 0.5, 0.1494], ["Cu", "1a", 0, 0, 0], ["Ag", "1d", 0.5, 0.5, 0.5]], "relaxed_in": "r²SCAN", "starting_structure": "a calculated one from the Alexandria database"}, "ground_state": {"method": "r²SCAN", "program": "our DFT code", "energy_above_hull_meV_per_atom": 1, "magnetic_order": "none"}, "notes_on_the_results": {"notes": ["Within 1.5 eV of the Fermi level the density of states, per eV and atom and averaged over about 0.1 eV, is highest (1.40) at −0.85 eV. It stays above half of that from −1.78 to −0.48 eV, which reaches beyond those 1.5 eV. Within 1.5 eV of the Fermi level it is lowest (0.35) at −0.30 eV.", "The rest of the states lies in shells that aren't named, such as most elements' outer s, or in no orbital, as between the atoms. At the Fermi level it is so large that the named shells are a poor description. Most metals' empty p shells aren't projected on, so their neighbours' counts and shares take in part of that weight."]}, "run_times": {"this_property": ["Our DFT code, r²SCAN single point with density of states (6 atoms, 363 k-points, 2,646-point k-mesh for the density of states): 52 s on 4 vCPUs (AMD EPYC)."]}}